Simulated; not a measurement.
{"formula": "Mn3O4", "space_group": "I4_1/amd", "property": "cell", "units": {"volume": "Å³ per atom", "a": "Å", "c": "Å"}, "notes": ["The measured volume is a single paper's, mostly at room temperature, and other papers' can differ from it by 1 or 2%.", "A calculated cell leaves out zero-point and thermal expansion, unless its method names them.", "The starting structure is a measured one from the Crystallography Open Database, with 14 atoms in the primitive cell.", "The ground states with a U are in r²SCAN+U (U = 1.7 eV on Mn) and PBE+U (U = 3.9 eV on Mn).", "Each ground state has the lowest of a few collinear magnetic orders, which needn't be the real crystal's.", "A method without structure_from relaxed the crystal itself. Its time sums all of its runs on this crystal, with any search of magnetic orders. A method with structure_from starts from that ground state, whose runs its time leaves out, and so does one with relaxed_again_from, which then relaxes the crystal by its own method. Runs on elements and free atoms, which many crystals share, are mostly left out too. Machines differ, so like runs' times can differ severalfold. K-points are counted before symmetry."], "caution": "Some of these results are doubtful; see the notes after them.", "calculated": {"learned potentials": [{"method": "PET-OMATPES (a learned potential that was trained on r²SCAN), at its own relaxed structure and not DFT's", "program": "UPET 0.3.1; MACE 0.3.16; ASE 3.30", "calculation": "a look by learned potentials", "values": {"volume": 11.24}, "vCPU_hours": 1.4, "longest_run": "The learned potentials MACE-MPA-0, PET-MAD, PET-OMat and PET-OMATPES, relaxation in each (42 atoms): 3.2 min on 4 vCPUs (AMD EPYC)"}], "GGAs": [{"method": "AM05", "program": "VASP 6.6.1", "values": {"volume": 10.82, "a": 5.692, "c": 9.356}, "magnetic_order": "antiferromagnetic"}, {"method": "BLYP", "program": "our DFT code", "values": {"volume": 11.74, "a": 5.796, "c": 9.785}, "magnetic_order": "antiferromagnetic", "vCPU_hours": 13, "longest_run": "Our DFT code, BLYP relaxation (28 atoms, 64 k-points, spin-polarised, 9 steps): 9.2 min on 16 vCPUs (Intel Xeon)"}, {"method": "PBE", "program": "VASP 6.6.1", "values": {"volume": 11.33, "a": 5.756, "c": 9.574}, "magnetic_order": "antiferromagnetic"}, {"method": "PBE", "program": "our DFT code", "values": {"volume": 11.31, "a": 5.754, "c": 9.57}, "magnetic_order": "antiferromagnetic", "vCPU_hours": 3.3, "longest_run": "Our DFT code, PBE relaxation (14 atoms, 5×5×5 k-mesh, spin-polarised, 9 steps): 2.7 min on 16 vCPUs (Intel Xeon)"}, {"method": "PBEsol", "program": "our DFT code", "values": {"volume": 10.74, "a": 5.687, "c": 9.299}, "magnetic_order": "antiferromagnetic", "vCPU_hours": 6.1, "longest_run": "Our DFT code, PBEsol relaxation (28 atoms, 75 k-points, spin-polarised, 8 steps): 4.7 min on 16 vCPUs (Intel Xeon)"}, {"method": "PBEsol", "program": "VASP 6.6.1", "values": {"volume": 10.76, "a": 5.687, "c": 9.312}, "magnetic_order": "antiferromagnetic"}, {"method": "revPBE", "program": "our DFT code", "values": {"volume": 11.69, "a": 5.787, "c": 9.773}, "magnetic_order": "antiferromagnetic", "vCPU_hours": 4.8, "longest_run": "Our DFT code, revPBE relaxation (28 atoms, 64 k-points, spin-polarised, 8 steps): 3.5 min on 16 vCPUs (Intel Xeon)"}, {"method": "RPBE", "program": "our DFT code", "values": {"volume": 11.82, "a": 5.799, "c": 9.844}, "magnetic_order": "antiferromagnetic", "vCPU_hours": 5.5, "longest_run": "Our DFT code, RPBE relaxation (28 atoms, 75 k-points, spin-polarised, 8 steps): 5.8 min on 16 vCPUs (Intel Xeon)"}, {"method": "PBEsol, at 300 K with vibrations, on the crystal relaxed again in that", "program": "Our DFT code; the learned potential PET-OMat", "relaxed_again_from": "r²SCAN+U", "calculation": "quasi-harmonic phonons", "magnetic_order_of_its_ground_state": "antiferromagnetic", "notes": ["Learned potentials only chose its wavevectors and screened its stability."], "values": {"volume": 10.85}, "details": {"volume": "and 10.74 without them"}, "vCPU_hours": 76, "longest_run": "Our DFT code, PBEsol single point (28 atoms, 192 k-points, spin-polarised): 5.4 min on 16 vCPUs (Intel Xeon)"}], "GGAs with dispersion forces": [{"method": "BEEF-vdW", "program": "VASP 6.6.1", "values": {"volume": 11.65, "a": 5.795, "c": 9.716}, "magnetic_order": "antiferromagnetic"}, {"method": "optB86b-vdW", "program": "VASP 6.6.1", "values": {"volume": 10.99, "a": 5.73, "c": 9.374}, "magnetic_order": "antiferromagnetic"}, {"method": "optB88-vdW", "program": "VASP 6.6.1", "values": {"volume": 11.12, "a": 5.752, "c": 9.41}, "magnetic_order": "antiferromagnetic"}, {"method": "PBE+D3", "program": "our DFT code", "caution": "Some of these results are doubtful; see the notes after them.", "values": {"volume": 11.05, "a": 5.728, "c": 9.433}, "magnetic_order": "antiferromagnetic", "vCPU_hours": 4.0, "longest_run": "Our DFT code, PBE+D3 relaxation (28 atoms, 64 k-points, spin-polarised, 8 steps): 3.5 min on 16 vCPUs (Intel Xeon)"}, {"method": "rev-vdW-DF2", "program": "VASP 6.6.1", "values": {"volume": 11.02, "a": 5.735, "c": 9.38}, "magnetic_order": "antiferromagnetic"}, {"method": "revPBE+D3", "program": "our DFT code", "caution": "Some of these results are doubtful; see the notes after them.", "values": {"volume": 11.14, "a": 5.736, "c": 9.476}, "magnetic_order": "antiferromagnetic", "vCPU_hours": 6.7, "longest_run": "Our DFT code, revPBE+D3 single point (28 atoms, 128 k-points, spin-polarised): 4.9 min on 16 vCPUs (Intel Xeon)"}, {"method": "rVV10", "program": "VASP 6.6.1", "values": {"volume": 11.34, "a": 5.785, "c": 9.483}, "magnetic_order": "antiferromagnetic"}, {"method": "vdW-DF-cx", "program": "VASP 6.6.1", "values": {"volume": 10.89, "a": 5.711, "c": 9.347}, "magnetic_order": "antiferromagnetic"}, {"method": "vdW-DF2", "program": "VASP 6.6.1", "values": {"volume": 11.91, "a": 5.86, "c": 9.708}, "magnetic_order": "antiferromagnetic"}, {"method": "vdW-DF3-opt2", "program": "VASP 6.6.1", "values": {"volume": 10.94, "a": 5.727, "c": 9.343}, "magnetic_order": "antiferromagnetic"}], "meta-GGAs": [{"method": "LAK", "program": "VASP 6.6.1", "values": {"volume": 11.51, "a": 5.814, "c": 9.53}, "magnetic_order": "antiferromagnetic"}, {"method": "MS2", "program": "VASP 6.6.1", "values": {"volume": 11.08, "a": 5.736, "c": 9.427}, "magnetic_order": "antiferromagnetic, undecided"}, {"method": "revTPSS", "program": "VASP 6.6.1", "values": {"volume": 11.08, "a": 5.744, "c": 9.402}, "magnetic_order": "antiferromagnetic"}, {"method": "r²SCAN", "program": "our DFT code", "values": {"volume": 11.12, "a": 5.745, "c": 9.432}, "magnetic_order": "antiferromagnetic", "vCPU_hours": 5.8, "longest_run": "Our DFT code, r²SCAN relaxation (28 atoms, 36 k-points, spin-polarised, 9 steps): 7.6 min on 16 vCPUs (Intel Xeon)"}, {"method": "r²SCAN", "program": "VASP 6.6.1", "values": {"volume": 11.13, "a": 5.748, "c": 9.431}, "magnetic_order": "antiferromagnetic"}, {"method": "r²SCAN", "program": "ABINIT 10.8.3", "values": {"volume": 11.16, "a": 5.76, "c": 9.419}, "magnetic_order": "antiferromagnetic"}, {"method": "r²SCAN+D3", "program": "our DFT code", "caution": "Some of these results are doubtful; see the notes after them.", "values": {"volume": 11.01, "a": 5.733, "c": 9.385}, "magnetic_order": "antiferromagnetic", "vCPU_hours": 5.3, "longest_run": "Our DFT code, r²SCAN+D3 relaxation (28 atoms, 36 k-points, spin-polarised, 7 steps): 3.0 min on 16 vCPUs (Intel Xeon)"}, {"method": "r²SCAN+D4", "program": "our DFT code", "values": {"volume": 11.09, "a": 5.735, "c": 9.442}, "magnetic_order": "antiferromagnetic", "vCPU_hours": 8.8, "longest_run": "Our DFT code, r²SCAN+D4 relaxation (28 atoms, 36 k-points, spin-polarised, 17 steps): 13 min on 16 vCPUs (Intel Xeon)"}, {"method": "r²SCAN+rVV10", "program": "our DFT code", "values": {"volume": 10.99, "a": 5.732, "c": 9.371}, "magnetic_order": "antiferromagnetic", "vCPU_hours": 5.0, "longest_run": "Our DFT code, r²SCAN+rVV10 relaxation (28 atoms, 75 k-points, spin-polarised, 7 steps): 4.2 min on 16 vCPUs (Intel Xeon)"}, {"method": "SCAN", "program": "VASP 6.6.1", "values": {"volume": 11.05, "a": 5.739, "c": 9.396}, "magnetic_order": "antiferromagnetic"}], "functionals with a Hubbard U": [{"method": "PBE+U", "program": "our DFT code", "values": {"volume": 11.85, "a": 5.85, "c": 9.697}, "magnetic_order": "antiferromagnetic", "vCPU_hours": 2.2, "longest_run": "Our DFT code, PBE+U single point with band energies (14 atoms, 245 k-points, bands at 100 k-points, spin-polarised): 79 s on 16 vCPUs (Intel Xeon)"}, {"method": "r²SCAN+U", "program": "our DFT code", "values": {"volume": 11.31, "a": 5.78, "c": 9.48}, "magnetic_order": "antiferromagnetic", "vCPU_hours": 3.8, "longest_run": "Our DFT code, r²SCAN+U single point with band energies (14 atoms, 245 k-points, bands at 100 k-points, spin-polarised): 3.3 min on 16 vCPUs (Intel Xeon)"}, {"method": "r²SCAN+U, at 300 K with vibrations", "program": "Our DFT code; the learned potential PET-OMat", "structure_from": "r²SCAN+U", "calculation": "quasi-harmonic phonons", "magnetic_order_of_its_ground_state": "antiferromagnetic", "notes": ["Learned potentials only chose its wavevectors and screened its stability."], "values": {"volume": 11.43}, "details": {"volume": "and 11.31 without them"}, "vCPU_hours": 83, "longest_run": "Our DFT code, r²SCAN+U single point (28 atoms, 90 k-points, spin-polarised): 5.7 min on 16 vCPUs (Intel Xeon)"}], "hybrid functionals": [{"method": "B3LYP", "program": "our DFT code", "values": {"volume": 11.54, "a": 5.789, "c": 9.639}, "magnetic_order": "antiferromagnetic", "vCPU_hours": 14, "longest_run": "Our DFT code, B3LYP relaxation (14 atoms, 32 k-points, spin-polarised, 6 steps): 19 min on 16 vCPUs (Intel Xeon)"}, {"method": "HSE06", "program": "our DFT code", "values": {"volume": 11.23, "a": 5.745, "c": 9.525}, "magnetic_order": "antiferromagnetic", "vCPU_hours": 14, "longest_run": "Our DFT code, HSE06 relaxation (14 atoms, 32 k-points, spin-polarised, 6 steps): 12 min on 16 vCPUs (Intel Xeon)"}, {"method": "HSE06+D3", "program": "our DFT code", "caution": "Some of these results are doubtful; see the notes after them.", "values": {"volume": 10.98, "a": 5.718, "c": 9.407}, "magnetic_order": "antiferromagnetic", "vCPU_hours": 12, "longest_run": "Our DFT code, HSE06+D3 relaxation (14 atoms, 32 k-points, spin-polarised, 5 steps): 7.2 min on 16 vCPUs (Intel Xeon)"}, {"method": "HSEsol", "program": "our DFT code", "values": {"volume": 10.89, "a": 5.702, "c": 9.383}, "magnetic_order": "antiferromagnetic", "vCPU_hours": 11, "longest_run": "Our DFT code, r²SCAN relaxation (28 atoms, 36 k-points, spin-polarised, 9 steps): 7.6 min on 16 vCPUs (Intel Xeon)"}, {"method": "PBE0", "program": "our DFT code", "values": {"volume": 11.23, "a": 5.744, "c": 9.525}, "magnetic_order": "antiferromagnetic", "vCPU_hours": 20, "longest_run": "Our DFT code, PBE0 relaxation (14 atoms, 32 k-points, spin-polarised, 6 steps): 27 min on 16 vCPUs (Intel Xeon)"}, {"method": "r²SCAN0", "program": "our DFT code", "values": {"volume": 11.08, "a": 5.738, "c": 9.423}, "magnetic_order": "antiferromagnetic", "vCPU_hours": 9.8, "longest_run": "Our DFT code, r²SCAN relaxation (28 atoms, 36 k-points, spin-polarised, 9 steps): 7.6 min on 16 vCPUs (Intel Xeon)"}, {"method": "r²SCANh", "program": "our DFT code", "values": {"volume": 11.12, "a": 5.743, "c": 9.44}, "magnetic_order": "antiferromagnetic", "vCPU_hours": 11, "longest_run": "Our DFT code, r²SCAN relaxation (28 atoms, 36 k-points, spin-polarised, 9 steps): 7.6 min on 16 vCPUs (Intel Xeon)"}]}, "without_a_value": [{"methods": ["r²SCAN-L in VASP"], "why": "Our set-up doesn't run it."}, {"methods": ["OFR2 in VASP"], "why": "Our set-up doesn't run it."}, {"methods": ["AFQMC on the volume"], "why": "Our set-up doesn't run it: As it's set up here, AFQMC walks closed shells at one k-point, so it takes only an insulator without moments, and this crystal isn't one."}], "notes_on_the_results": {"notes_on_several_methods": [{"methods": ["PBE+D3", "revPBE+D3", "r²SCAN+D3", "HSE06+D3"], "note": "D3's coefficients change steeply with this crystal's size, which may have given it a false cell, energy, modulus or magnetic order."}]}}